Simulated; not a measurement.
{"material": "La₀.₅Bi₀.₅Lu₀.₅Y₀.₅O₃/BaZrO₃ on BaZrO₃(001)", "family": "junctions of perovskite oxides", "design": {"substrate": "BaZrO3", "face": "001", "first": "La0.5Bi0.5Lu0.5Y0.5O3", "second": "BaZrO3"}, "junction": "La₀.₅Bi₀.₅Lu₀.₅Y₀.₅O₃/BaZrO₃ on BaZrO₃(001)", "structure": "perovskite", "substrate": "BaZrO₃", "face": "(001)", "method": {"program": "dft", "version": "0.2.0 for most permittivities and relaxations of superlattices", "settings": "PAW at 520 eV. Each layer is relaxed in r²SCAN as a strained bulk crystal. Its band edges are those of a dielectric-dependent hybrid, which is PBE0 with its share of exact exchange set once to the inverse of the layer's electronic permittivity in r²SCAN. r²SCAN adds the shifts from a finer k-mesh and from spin–orbit coupling. The potentials at the atoms of an r²SCAN superlattice line up the two layers, whose middles are held while the interfaces relax, and the barriers are the mean of its two interfaces'."}, "check_against_measurements": {"summary": "The barrier for holes was compared with five measured junctions (Schafranek et al., 2011; Treske et al., 2015; Baniecki et al., 2017; Kim et al., 2019; Hoffmann et al., 2026), which are too few for a verdict. Two of the five are photoemission values that their authors think 0.3 and 0.4 eV too small, and two more junctions were left out since laboratories disagree. Its mean error was 0.58 eV in a value, more than the measured values' mean size of 0.34 eV, and 0.43 eV in a change between two junctions, which beats predicting no change (0.73 eV) only through one of the five. Two barriers calculated as 1.1 eV were measured as 0.16 and 0.30 eV, and one calculated as −0.54 eV as 0.15 eV. HSE06, which hadn't been chosen beforehand, did better on the same five, with 0.37 eV in a value and 0.16 eV in a change. The barrier for electrons did worse than predicting no change, with a mean error of 1.2 eV on six junctions, whose values were derived from valence offsets and gaps, or from tunnelling fits that their authors call underestimates (Kim et al., 2017 and 2019; Cho et al., 2021). Alloys and the gaps are unchecked.", "properties": {"barrier for holes": {"bar": "missed, with too few cases, an error in a change of 0.43 eV, against a bar of 0.35 and 0.73 for predicting no change, and an error in a value of 0.58 eV, against a bar of 0.17", "least_change_taken_as_resolved": "0.75 eV"}}, "failed": {"barrier for electrons": "an error in a change of 0.83 eV, against a bar of 0.13 and 0.27 for predicting no change"}}, "warnings": "An alloy is one small ordered cell, the interfaces are undoped, and the atoms don't vibrate. Whether a layer could be grown, or would relax its strain, separate or take another structure, is untested. Each bulk layer keeps a centre of inversion, so a ferroelectric is calculated unpolarised. The superlattice's free planes can polarise. In five junctions with a titanate, barring their moves in the plane changed the r²SCAN line-up by up to 0.05 eV. Relaxed in the DFT code's r²SCAN, eleven alloys' lattice constants lay from 0.1% below to 0.8% above the interpolated ones, so an alloy's strains can be out by that much. Two B cations in equal amounts are in rock-salt order, whose gap may be far from a random alloy's. The layers share an AO plane at one interface and a BO₂ plane at the other, and the barriers are the mean of the two. Those planes leave no charge even where the cations' valences differ, so any electron gas is left out.", "definitions": "The barrier for electrons is the second layer's conduction edge less the first's, and that for holes is the first's valence edge less the second's. Of the four methods, the last is the result, and the only one that the check against measurements speaks of. The substrate only sets the lattice in the plane. Strain is positive under tension, against a lattice that in an alloy is interpolated linearly between calculated ones.", "barriers_from_the_first_layer_into_the_second_eV": {"r²SCAN": {"electrons": -0.456, "holes": 0.627}, "HSE06": {"electrons": -0.451, "holes": 0.835}, "dielectric-dependent hybrid": {"electrons": -0.411, "holes": 0.896}, "that hybrid with spin–orbit coupling": {"electrons": 0.207, "holes": 0.906}}, "calculated_alignment": "straddling (type I)", "layers": [{"material": "La₀.₅Bi₀.₅Lu₀.₅Y₀.₅O₃", "is_an_ordered_model_of_an_alloy": true, "strains_along_the_cell_vectors_in_the_plane_percent": [0.07, 0.07], "principal_strains_in_the_plane_percent": [0.07, 0.07], "strain_along_the_growth_percent": 0.08, "mean_bonds_A": {"Lu–O": 2.227, "Y–O": 2.27}, "mean_B_O_B_angles_degrees": {"in the plane": 139.2, "across the plane": 137.4}, "electronic_permittivity_r2scan": 4.83, "share_of_exact_exchange": 0.207, "orbitals_of_the_edges_r2scan": {"valence": {"O 2p": 0.801, "Lu 4f": 0.036, "La 4f": 0.009, "Bi 6s": 0.137, "Bi 6p": 0.007}, "conduction": {"O 2s": 0.061, "O 2p": 0.182, "Lu 5d": 0.085, "Y 4d": 0.109, "La 5d": 0.015, "La 4f": 0.025, "Bi 6s": 0.012, "Bi 6p": 0.498}}, "gap_eV": {"r²SCAN": 3.56, "HSE06": 4.307, "dielectric-dependent hybrid": 4.71, "that hybrid with spin–orbit coupling": 4.05}, "structure_before_relaxing_A": {"symbols": ["O", "O", "O", "O", "O", "O", "O", "O", "O", "O", "O", "O", "Lu", "Y", "Y", "Lu", "La", "Bi", "La", "Bi"], "cell": [[5.947, 0.0, 0.0], [0.0, 5.947, 0.0], [0.0, 0.0, 8.400608]], "positions": [[1.338075, 1.635425, -0.210032], [4.311575, 1.338075, 0.210032], [1.635425, 4.608925, -0.210032], [4.608925, 4.311575, 0.210032], [0.297326, 0.0, 2.100152], [2.676174, 2.9735, 2.100152], [1.338075, 1.635425, 4.410336], [4.311575, 1.338075, 3.990272], [1.635425, 4.608925, 4.410336], [4.608925, 4.311575, 3.990272], [-0.297326, 0.0, 6.300456], [3.270826, 2.9735, 6.300456], [0.0, 0.0, 0.0], [2.9735, 2.9735, 0.0], [0.0, 0.0, 4.200304], [2.9735, 2.9735, 4.200304], [2.9735, 0.0, 2.100152], [0.0, 2.9735, 2.100152], [2.9735, 0.0, 6.300456], [0.0, 2.9735, 6.300456]]}, "structure_after_relaxing_A": {"symbols": ["O", "O", "O", "O", "O", "O", "O", "O", "O", "O", "O", "O", "Lu", "Y", "Y", "Lu", "La", "Bi", "La", "Bi"], "cell": [[5.947, 0.0, 0.0], [0.0, 5.947, 0.0], [-0.004155, 0.027649, 8.410704]], "positions": [[1.086635, 1.876394, 7.789671], [4.042955, 1.06477, 0.441937], [1.89989, 4.90988, 7.968767], [4.85621, 4.098255, 0.621033], [0.722121, 0.263179, 2.079833], [2.14599, 3.26781, 2.125005], [1.13855, 1.881781, 4.844993], [3.999968, 1.098794, 3.768109], [1.942877, 4.875856, 4.642595], [4.804294, 4.092868, 3.565711], [5.220724, -0.23553, 6.330872], [3.796855, 2.706839, 6.285699], [0.0, -0.0, 0.0], [2.9735, 2.9735, -0.0], [-0.002078, 0.013825, 4.205352], [2.971422, 2.987325, 4.205352], [2.992301, -0.244272, 2.107715], [-0.077776, 2.825077, 2.099929], [2.950544, 0.271922, 6.302989], [0.07362, 3.149572, 6.310775]]}}, {"material": "BaZrO₃", "is_an_ordered_model_of_an_alloy": false, "strains_along_the_cell_vectors_in_the_plane_percent": [0.0, 0.0], "principal_strains_in_the_plane_percent": [0.0, 0.0], "strain_along_the_growth_percent": 0.01, "mean_bonds_A": {"Zr–O": 2.103}, "mean_B_O_B_angles_degrees": {"in the plane": 179.7, "across the plane": 179.6}, "electronic_permittivity_r2scan": 4.48, "share_of_exact_exchange": 0.223, "orbitals_of_the_edges_r2scan": {"valence": {"O 2p": 1.0}, "conduction": {"Zr 4d": 1.0}}, "gap_eV": {"r²SCAN": 3.732, "HSE06": 4.691, "dielectric-dependent hybrid": 5.195, "that hybrid with spin–orbit coupling": 5.163}, "structure_before_relaxing_A": {"symbols": ["O", "O", "O", "O", "O", "O", "O", "O", "O", "O", "O", "O", "Zr", "Zr", "Zr", "Zr", "Ba", "Ba", "Ba", "Ba"], "cell": [[5.947, 0.0, 0.0], [0.0, 5.947, 0.0], [0.0, 0.0, 8.41]], "positions": [[1.338075, 1.635425, -0.210258], [4.311575, 1.338075, 0.210258], [1.635425, 4.608925, -0.210258], [4.608925, 4.311575, 0.210258], [0.297338, 0.0, 2.1025], [2.676162, 2.9735, 2.1025], [1.338075, 1.635425, 4.415258], [4.311575, 1.338075, 3.994742], [1.635425, 4.608925, 4.415258], [4.608925, 4.311575, 3.994742], [-0.297338, 0.0, 6.3075], [3.270838, 2.9735, 6.3075], [0.0, 0.0, 0.0], [2.9735, 2.9735, 0.0], [0.0, 0.0, 4.205], [2.9735, 2.9735, 4.205], [2.9735, 0.0, 2.1025], [0.0, 2.9735, 2.1025], [2.9735, 0.0, 6.3075], [0.0, 2.9735, 6.3075]]}, "structure_after_relaxing_A": {"symbols": ["O", "O", "O", "O", "O", "O", "O", "O", "O", "O", "O", "O", "Zr", "Zr", "Zr", "Zr", "Ba", "Ba", "Ba", "Ba"], "cell": [[5.947, 0.0, 0.0], [0.0, 5.947, 0.0], [0.0, 0.0, 8.410526]], "positions": [[1.486929, 1.486549, 8.405404], [4.460429, 1.486951, 0.005122], [1.486571, 4.460049, 8.405404], [4.460071, 4.460451, 0.005122], [0.007461, -0.000198, 2.102632], [2.966039, 2.973302, 2.102632], [1.486929, 1.486549, 4.210385], [4.460429, 1.486951, 4.200141], [1.486571, 4.460049, 4.210385], [4.460071, 4.460451, 4.200141], [5.939539, 0.000198, 6.307895], [2.980961, 2.973698, 6.307895], [-0.0, -0.0, 0.0], [2.9735, 2.9735, 0.0], [-0.0, -0.0, 4.205263], [2.9735, 2.9735, 4.205263], [2.973296, -0.000427, 2.102632], [0.000204, 2.973073, 2.102632], [2.973704, 0.000427, 6.307895], [-0.000204, 2.973927, 6.307895]]}}], "superlattice": {"thicknesses_A": {"BaZrO₃": 23.1, "La₀.₅Bi₀.₅Lu₀.₅Y₀.₅O₃": 27.3}, "atoms_held": [1, 3, 6, 8, 11, 14, 17, 20, 23, 26, 29, 31, 34, 36, 39, 42, 45, 48, 51, 53, 56, 59, 63, 66, 70, 73, 76, 79, 82, 85, 89, 92, 95, 98, 102, 105, 108, 111, 115, 118], "structure_before_relaxing_A": {"symbols": ["O", "O", "O", "O", "O", "O", "O", "O", "O", "O", "O", "O", "O", "O", "O", "O", "O", "O", "O", "O", "O", "O", "O", "O", "O", "O", "O", "O", "O", "O", "O", "O", "O", "Zr", "Zr", "Zr", "Zr", "Zr", "Zr", "Zr", "Zr", "Zr", "Zr", "Zr", "Ba", "Ba", "Ba", "Ba", "Ba", "Ba", "Ba", "Ba", "Ba", "Ba", "Ba", "O", "O", "O", "O", "O", "O", "O", "O", "O", "O", "O", "O", "O", "O", "O", "O", "O", "O", "O", "O", "O", "O", "O", "O", "O", "O", "O", "O", "O", "O", "O", "O", "O", "O", "O", "O", "O", "O", "O", "Lu", "Lu", "Lu", "Y", "Y", "Y", "Y", "Y", "Y", "Y", "Lu", "Lu", "Lu", "La", "La", "La", "Bi", "Bi", "Bi", "La", "La", "La", "La", "Bi", "Bi", "Bi"], "cell": [[5.947, 0.0, 0.0], [0.0, 5.947, 0.0], [-0.013504, 0.089859, 50.463734]], "positions": [[1.473425, 1.576408, 50.458612], [1.486929, 1.486549, 8.405404], [1.486929, 1.486549, 16.81593], [4.460429, 1.486951, 8.415648], [4.460429, 1.486951, 16.826174], [1.473067, 4.549908, 50.458612], [1.486571, 4.460049, 8.405404], [1.486571, 4.460049, 16.81593], [4.460071, 4.460451, 8.415648], [4.460071, 4.460451, 16.826174], [0.007461, 5.946802, 2.102632], [0.007461, 5.946802, 10.513158], [0.007461, 5.946802, 18.923684], [2.966039, 2.973302, 2.102632], [2.966039, 2.973302, 10.513158], [2.966039, 2.973302, 18.923684], [1.486929, 1.486549, 4.210385], [1.486929, 1.486549, 12.620911], [1.486929, 1.486549, 21.031437], [4.460429, 1.486951, 4.200141], [4.460429, 1.486951, 12.610667], [4.460429, 1.486951, 21.021193], [1.486571, 4.460049, 4.210385], [1.486571, 4.460049, 12.620911], [1.486571, 4.460049, 21.031437], [4.460071, 4.460451, 4.200141], [4.460071, 4.460451, 12.610667], [4.460071, 4.460451, 21.021193], [5.939539, 5.947198, 6.307895], [5.939539, 5.947198, 14.718421], [2.980961, 2.973698, 6.307895], [2.980961, 2.973698, 14.718421], [2.980961, 2.973698, 23.128947], [-0.0, -0.0, -0.0], [-0.0, 5.947, 8.410526], [-0.0, 5.947, 16.821052], [2.9735, 2.9735, 8.410526], [2.9735, 2.9735, 16.821052], [-0.0, 5.947, 4.205263], [-0.0, 5.947, 12.615789], [-0.0, 5.947, 21.026315], [2.9735, 2.9735, 4.205263], [2.9735, 2.9735, 12.615789], [2.9735, 2.9735, 21.026315], [2.973296, 5.946573, 2.102632], [2.973296, 5.946573, 10.513158], [2.973296, 5.946573, 18.923684], [0.000204, 2.973073, 2.102632], [0.000204, 2.973073, 10.513158], [0.000204, 2.973073, 18.923684], [2.973704, 5.947427, 6.307895], [2.973704, 5.947427, 14.718421], [-0.000204, 2.973927, 6.307895], [-0.000204, 2.973927, 14.718421], [-0.000204, 2.973927, 23.128947], [1.089751, 1.855657, 24.610589], [1.085596, 1.883306, 33.021293], [1.081441, 1.910955, 41.431997], [4.041916, 1.071682, 25.673559], [4.037761, 1.099331, 34.084263], [4.033606, 1.12698, 42.494967], [4.042955, 1.06477, 0.441937], [1.903006, 4.889143, 24.789685], [1.898851, 4.916792, 33.200389], [1.894696, 4.944441, 41.611093], [4.855171, 4.105167, 25.852655], [4.851016, 4.132816, 34.263359], [4.846861, 4.160465, 42.674063], [4.85621, 4.098255, 0.621033], [0.721082, 0.270091, 27.311455], [0.716927, 0.29774, 35.722159], [0.712772, 0.325389, 44.132863], [2.144951, 3.274722, 27.356627], [2.140796, 3.302371, 35.767331], [2.136641, 3.33002, 44.178035], [1.137511, 1.888693, 30.076615], [1.133356, 1.916342, 38.487319], [1.129201, 1.943991, 46.898023], [3.998929, 1.105706, 28.999731], [3.994774, 1.133355, 37.410435], [3.990619, 1.161004, 45.821139], [1.941838, 4.882768, 29.874217], [1.937683, 4.910417, 38.284921], [1.933528, 4.938066, 46.695625], [4.803255, 4.09978, 28.797333], [4.7991, 4.127429, 37.208037], [4.794945, 4.155078, 45.618741], [5.22384, 5.690733, 23.15179], [5.219685, 5.718382, 31.562494], [5.21553, 5.746031, 39.973198], [5.211375, 5.77368, 48.383902], [3.795816, 2.713751, 31.517321], [3.791661, 2.7414, 39.928025], [3.787506, 2.769049, 48.338729], [-0.001039, 5.953912, 25.231622], [-0.005194, 5.981561, 33.642326], [-0.009349, 6.00921, 42.05303], [2.972461, 2.980412, 25.231622], [2.968306, 3.008061, 33.642326], [2.964151, 3.03571, 42.05303], [2.9735, 2.9735, -0.0], [-0.003117, 5.967737, 29.436974], [-0.007272, 5.995386, 37.847678], [-0.011427, 6.023035, 46.258382], [2.970383, 2.994237, 29.436974], [2.966228, 3.021886, 37.847678], [2.962073, 3.049535, 46.258382], [2.991262, 5.70964, 27.339337], [2.987107, 5.737289, 35.750041], [2.982952, 5.764938, 44.160745], [5.868185, 2.831989, 27.331551], [5.86403, 2.859638, 35.742255], [5.859875, 2.887287, 44.152959], [2.95366, 0.251185, 23.123907], [2.949505, 0.278834, 31.534611], [2.94535, 0.306483, 39.945315], [2.941195, 0.334132, 48.356019], [0.072581, 3.156484, 31.542397], [0.068426, 3.184133, 39.953101], [0.064271, 3.211782, 48.363805]]}, "structure_after_relaxing_A": {"symbols": ["O", "O", "O", "O", "O", "O", "O", "O", "O", "O", "O", "O", "O", "O", "O", "O", "O", "O", "O", "O", "O", "O", "O", "O", "O", "O", "O", "O", "O", "O", "O", "O", "O", "Zr", "Zr", "Zr", "Zr", "Zr", "Zr", "Zr", "Zr", "Zr", "Zr", "Zr", "Ba", "Ba", "Ba", "Ba", "Ba", "Ba", "Ba", "Ba", "Ba", "Ba", "Ba", "O", "O", "O", "O", "O", "O", "O", "O", "O", "O", "O", "O", "O", "O", "O", "O", "O", "O", "O", "O", "O", "O", "O", "O", "O", "O", "O", "O", "O", "O", "O", "O", "O", "O", "O", "O", "O", "O", "O", "Lu", "Lu", "Lu", "Y", "Y", "Y", "Y", "Y", "Y", "Y", "Lu", "Lu", "Lu", "La", "La", "La", "Bi", "Bi", "Bi", "La", "La", "La", "La", "Bi", "Bi", "Bi"], "cell": [[5.947, 0.0, 0.0], [0.0, 5.947, 0.0], [-0.013504, 0.089859, 50.463734]], "positions": [[1.070003, 1.863286, 49.981023], [1.486929, 1.486549, 8.405404], [1.505314, 1.465441, 16.747218], [4.460429, 1.486951, 8.415648], [4.477278, 1.506018, 16.89001], [1.76051, 4.968824, 50.049592], [1.486571, 4.460049, 8.405404], [1.462098, 4.437696, 16.740389], [4.460071, 4.460451, 8.415648], [4.441749, 4.475657, 16.883339], [0.178447, 5.977778, 2.062607], [0.007461, 5.946802, 10.513158], [0.190034, 5.940557, 18.928462], [2.785447, 2.987692, 2.144579], [2.966039, 2.973302, 10.513158], [2.768546, 2.981548, 18.92257], [1.530178, 1.418356, 4.296907], [1.486929, 1.486549, 12.620911], [1.474689, 1.520194, 21.253371], [4.491725, 1.498467, 4.148743], [4.460429, 1.486951, 12.610667], [4.419198, 1.435335, 20.783034], [1.431459, 4.399379, 4.299689], [1.486571, 4.460049, 12.620911], [1.631142, 4.60701, 21.305719], [4.430562, 4.476615, 4.13835], [4.460071, 4.460451, 12.610667], [4.559512, 4.38433, 20.778156], [5.889863, 5.943207, 6.304253], [5.939539, 5.947198, 14.718421], [3.024221, 2.973263, 6.316705], [2.980961, 2.973698, 14.718421], [3.376666, 2.766781, 23.034063], [-0.083275, -0.002164, -0.067847], [0.0, 5.947, 8.410526], [0.01508, 5.944864, 16.827552], [2.9735, 2.9735, 8.410526], [2.955029, 2.975834, 16.82258], [0.009621, 5.926775, 4.205662], [0.0, 5.947, 12.615789], [-0.033317, 5.980889, 21.042766], [2.961591, 2.955959, 4.210354], [2.9735, 2.9735, 12.615789], [3.015015, 3.030036, 21.025259], [2.952571, 5.916306, 2.175905], [2.973296, 5.946573, 10.513158], [2.971588, 5.961346, 18.915024], [0.009094, 2.919743, 2.191652], [0.000204, 2.973073, 10.513158], [-0.008305, 2.966858, 18.877932], [2.977793, 5.936916, 6.323572], [2.973704, 5.947427, 14.718421], [-0.005372, 2.962679, 6.325728], [-0.000204, 2.973927, 14.718421], [0.049138, 3.100459, 23.069931], [1.333411, 1.642002, 24.694709], [1.085596, 1.883306, 33.021293], [1.088869, 1.909366, 41.420033], [4.108974, 1.034664, 25.563871], [4.037761, 1.099331, 34.084263], [4.0444, 1.140936, 42.498024], [4.12538, 1.054046, 0.139255], [1.922596, 4.836502, 24.723764], [1.898851, 4.916792, 33.200389], [1.891164, 4.94228, 41.595973], [4.928936, 4.051994, 25.780349], [4.851016, 4.132816, 34.263359], [4.839451, 4.176041, 42.673446], [4.947636, 4.087476, 0.122888], [0.745486, 0.210973, 27.327007], [0.716927, 0.29774, 35.722159], [0.73856, 0.330967, 44.120272], [2.147145, 3.30403, 27.361411], [2.140796, 3.302371, 35.767331], [2.122434, 3.3443, 44.167737], [1.144706, 1.889837, 30.075816], [1.133356, 1.916342, 38.487319], [1.203902, 1.907253, 46.976205], [4.001331, 1.11521, 28.959922], [3.994774, 1.133355, 37.410435], [4.018937, 1.180248, 45.820654], [1.932757, 4.872881, 29.903645], [1.937683, 4.910417, 38.284921], [1.965375, 4.965228, 46.683974], [4.790055, 4.121203, 28.753387], [4.7991, 4.127429, 37.208037], [4.796889, 4.187519, 45.608866], [5.380851, 5.874524, 23.063737], [5.216284, 5.71625, 31.558761], [5.21553, 5.746031, 39.973198], [5.298149, 5.806798, 48.374595], [3.804365, 2.713058, 31.511111], [3.791661, 2.7414, 39.928025], [3.771051, 2.799852, 48.285957], [0.080231, 5.951594, 25.242696], [-0.005194, 5.981561, 33.642326], [-3e-05, 6.020028, 42.050412], [2.961209, 2.952548, 25.240132], [2.968306, 3.008061, 33.642326], [2.956527, 3.039346, 42.050954], [3.015516, 3.026838, -0.049374], [0.00467, 5.971679, 29.433942], [-0.007272, 5.995386, 37.847678], [0.029897, 6.059722, 46.232164], [2.974714, 3.004805, 29.433917], [2.966228, 3.021886, 37.847678], [2.932358, 3.057617, 46.2414], [3.021717, 5.727564, 27.294112], [2.987107, 5.737289, 35.750041], [3.009932, 5.771763, 44.165991], [5.885065, 2.848979, 27.323358], [5.86403, 2.859638, 35.742255], [5.837772, 2.915332, 44.154772], [2.943429, 0.269091, 23.160684], [2.947976, 0.281055, 31.538426], [2.94535, 0.306483, 39.945315], [2.929733, 0.374229, 48.32837], [0.082966, 3.161294, 31.544395], [0.068426, 3.184133, 39.953101], [-0.004705, 3.253492, 48.488668]]}}, "run_times": ["r²SCAN relaxation of a strained layer in the DFT code, 4 runs (20 atoms): 74 to 296 s each on 16 vCPUs (AMD EPYC, Intel Xeon).", "r²SCAN bands and permittivity of a strained layer in the DFT code, 2 runs (20 atoms): 113 to 115 s each on 16 vCPUs (AMD EPYC).", "r²SCAN, HSE06, dielectric-dependent hybrid and spin–orbit levels of a strained layer in the DFT code, 2 runs (20 atoms): 157 to 558 s each on 16 vCPUs (AMD EPYC, Intel Xeon).", "r²SCAN relaxation of the superlattice (120 atoms): 357 s on 16 vCPUs (AMD EPYC)."]}